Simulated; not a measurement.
{"formula": "In4AsP3", "space_group": "Amm2", "property": "band gap's change with temperature", "method": {"name": "the non-adiabatic theory of Allen, Heine and Cardona, with r²SCAN's electrons and harmonic phonons from displaced atoms in a supercell, and a learned potential's thermal expansion", "program": "VASP 6.6.1, with our DFT code for the Born charges, the electronic permittivity and the expansion's effect on the gap; UPET 0.3.1 for the learned potentials; phonopy 4.13.0 to test the phonons; and our own scripts for the force constants, the longest polar waves, Fröhlich's estimate and the expansion", "known_error": "In our tests on tetrahedral group IV, III–V and II–VI semiconductors, 12 slopes near 300 K were typically 12% off measurement, mostly too gentle, and 15 zero-point shifts 40% off (most against the values in Miglio et al., arXiv:2011.12765), mostly too large in size, but other crystals may err far more: in LiH the method missed nearly all of the gap's measured fall from 0 to 300 K."}, "notes": ["Each shift, and each change of the cell, is from the static crystal, whose atoms are at rest. A band edge's shift is positive upward in energy. The edges' wave vectors are the ground state's, and a real or warm crystal may order its valleys otherwise. Excitons, spin–orbit coupling and the phonons' anharmonicity are left out.", "The thermal expansion is by the quasi-harmonic approximation to first order, in the learned potential PET-OMAD, on a structure that the potential relaxed and DFT didn't. Its strains are put on the cell that is given, and DFT gives their effect on the gap.", "Such potentials' expansions are typically 10 to 20% off measurement, and sometimes far more, and they often err on which axis expands more.", "The phonons were calculated in one supercell, of 64 atoms and with one wave vector for its electrons, and interpolated to a mesh of 22×14×14, with a correction for longer polar waves.", "The interpolation has the atoms' dipoles but not their quadrupoles, which overstates the piezoelectric coupling to sound, and can steepen the gap's fall by a few hundredths of a meV/K.", "The vibrations are calculated without rVV10, in the cell that was relaxed with it.", "Fröhlich's binding, αħω, is what the field of the polar phonons alone would give a carrier at its band edge, and is only for comparison. Its mass is the square of the mean of √m over directions and over the edge's bands, a polar phonon's energy from the edge.", "The gap at 300 K is the ground state's gap plus the shift, so it has that gap's error."], "caution": "The crystal's structure or ground state is in some doubt; see the notes after the results.", "values": {"slope_at_300_K_meV_per_K": -0.31, "zero_point_shift_meV": -59, "shift_at_300_K_meV": -123, "change_from_0_to_300_K_meV": -64, "band_gap_at_300_K_in_r²SCAN+rVV10_eV": 0.65, "by_vibrations_at_a_fixed_lattice": {"slope_at_300_K_meV_per_K": -0.25, "zero_point_shift_meV": -38, "shift_at_300_K_meV": -93}, "by_thermal_expansion": {"slope_at_300_K_meV_per_K": -0.07, "zero_point_shift_meV": -21, "shift_at_300_K_meV": -29}, "valence_edge_at_a_fixed_lattice": {"at": "Γ", "slope_at_300_K_meV_per_K": 0.13, "zero_point_shift_meV": 22, "shift_at_300_K_meV": 51}, "conduction_edge_at_a_fixed_lattice": {"at": "Γ", "slope_at_300_K_meV_per_K": -0.11, "zero_point_shift_meV": -16, "shift_at_300_K_meV": -42}, "frohlich_coupling": {"hole": 0.27, "electron": 0.1}, "frohlich_binding_meV": {"hole": 10, "electron": 4}, "frohlich_mass_m_e": {"hole": 0.44, "electron": 0.062}, "mean_electronic_permittivity": 10.3, "mean_static_permittivity": 13.2, "mean_polar_phonon_meV": 39, "mean_phonon_meV": 24, "rms_displacement_along_one_axis_pm": {"P": {"0 K": 4.9, "300 K": 9.5}, "As": {"0 K": 4.2, "300 K": 9.8}, "In": {"0 K": 4.1, "300 K": 10.3}}, "volume_change_in_a_learned_potential_percent": {"0 K": 0.39, "300 K": 0.58}, "axes_change_at_300_K_in_a_learned_potential_percent": {"a": 0.24, "b": 0.16, "c": 0.17}}, "structure": {"cell": {"a": 4.195, "b": 8.392, "c": 11.87}, "sites": [["In", "2a", 0, 0, 0], ["In", "2a", 0, 0, 0.4955], ["In", "4e", 0.5, 0.2456, 0.2438], ["As", "2b", 0.5, 0, 0.8704], ["P", "2b", 0.5, 0, 0.371], ["P", "4d", 0, 0.2493, 0.6208]], "relaxed_in": "r²SCAN+rVV10", "starting_structure": "a calculated one from the Materials Project"}, "ground_state": {"method": "r²SCAN+rVV10", "program": "our DFT code", "energy_above_hull_meV_per_atom": 4, "band_gap_eV": 0.77, "magnetic_order": "none"}, "notes_on_the_results": {"notes": ["A second learned potential, PET-MAD, gives its own expansion, likewise of a structure that it relaxed, which moves the gap by −20 meV at 0 K and −29 meV at 300 K, with a slope of −0.067 meV/K.", "Halving that mesh moves the shifts at 0 and 300 K by 6 and 4 meV, and the slope by 0.01 meV/K.", "In VASP's runs for the vibrations, the gap between the wave vectors of the ground state's edges is 0.80 eV before any shift.", "The remaining notes are on the crystal's structure and ground state.", "At its size, the gap in r²SCAN+rVV10 is typically 20 to 40% too narrow, by our tests, and can be under half the real one."]}, "run_times": {"this_property": ["Our DFT code, r²SCAN single point (8 atoms, 225 k-points): 14 s on 4 vCPUs (AMD EPYC).", "Our DFT code, r²SCAN DFPT permittivity and Born charges with their ground state (8 atoms, 225 k-points, further k-points of its own for the field's response): 65 s on 16 vCPUs (AMD EPYC).", "The learned potential PET-OMAD, relaxation, and quasi-harmonic phonons in supercells (8-atom unit cell): 2.3 min on 4 vCPUs (AMD EPYC).", "Our DFT code, r²SCAN+rVV10 single point, 7 runs (8 atoms, 225 k-points): 18 to 19 s each on 4 vCPUs (AMD EPYC), summing to 2.1 min.", "Our DFT code, r²SCAN+rVV10 single point with band energies, 7 runs (8 atoms, 120 k-points, bands at 38 k-points): 17 to 19 s each on 4 vCPUs (AMD EPYC), summing to 2.1 min.", "The learned potential PET-MAD, relaxation, and quasi-harmonic phonons in supercells (8-atom unit cell): 3.2 min on 4 vCPUs (AMD EPYC)."]}}